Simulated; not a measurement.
{"formula": "BiCrSe3", "space_group": "P2_1/m", "property": "magnetocrystalline anisotropy and orbital moments", "method": {"name": "r²SCAN with spin–orbit coupling, in the projected form, by second variation", "program": "dft", "known_error": "On insulators with first-row d³ or high-spin d⁵ ions in our tests, it missed the measured anisotropy by up to 0.35 meV per magnetic atom. On eight of those in the DFT code, second variation missed by up to 0.13 meV, which was half of that crystal's measured value, and gave the wrong sign for one with a tiny anisotropy. r²SCAN has no unique form for spins that can tilt. On 60 random magnets with small cells, in the DFT code but with older PAW data and coarser k-meshes, the spin–orbit part in its multicollinear form, which we trust less, differed from the projected form's by a median of 21%, and had the other sign for 6. In the projected form, second variation came within 10% of self-consistent runs for 56 of the 58 of those that had both."}, "notes": ["The anisotropy field is 2K/M, the magnetic hardness is √(K/μ₀M²), and the bound on the energy product is for a coercivity as large as that field.", "With so heavy an element, second variation can be a third off a self-consistent result.", "The anisotropy is for 0 K, and includes the dipolar energy. We haven't tested the orbital moments against measurements.", "An element's sites are numbered as they come in the structure.", "The remaining notes are on the crystal's structure and ground state.", "Without spin–orbit coupling, the gap in r²SCAN+rVV10 of a compound of Pb, Bi or Po can be far wider than the real one, as it is in PbTe and Bi₂Te₃.", "With spin–orbit coupling a gap in r²SCAN+rVV10 is usually too narrow, so it needn't be nearer the real one than the gap without.", "r²SCAN+rVV10 can choose the wrong magnetic order, or give one to a crystal that really has none."], "caution": "Some of these results are doubtful; see the notes after them.", "structure": {"cell": {"a": 6.866, "b": 3.844, "c": 9.473, "beta": 90.4}, "sites": [["Bi", "2e", 0.0803, 0.25, 0.2009], ["Cr", "2e", 0.4256, 0.25, 0.8296], ["Se", "2e", 0.125, 0.25, 0.6557], ["Se", "2e", 0.4416, 0.25, 0.3244], ["Se", "2e", 0.704, 0.25, 0.0123]], "relaxed_in": "r²SCAN+rVV10", "starting_structure": "a calculated one from the Alexandria database"}, "values": {"anisotropy_constant_MJ_per_m3": 0.31, "anisotropy_energy_meV_per_magnetic_atom": 0.24, "easy_axis": "[1 0 0.70]", "hard_axis": "b", "direction_is_clear_of_the_known_error": false, "anisotropy_field_T": 2.7, "magnetic_hardness_parameter": 2.22, "bound_on_the_energy_product_kJ_per_m3": 16, "spin_magnetisation_T": 0.28, "orbital_moments_μB": {"spins along [1 0 0.70]": {"Bi": -0.007, "Cr": -0.002, "Se1": 0.005, "Se2": 0.007, "Se3": 0.003}, "spins along [4 0 −3]": {"Bi": -0.012, "Cr": -0.003, "Se1": 0.004, "Se2": 0.006, "Se3": 0.005}}}, "ground_state": {"method": "r²SCAN+rVV10", "program": "dft", "energy_above_hull_meV_per_atom": 60, "magnetic_order": "ferromagnetic"}, "notes_on_the_results": {"notes": ["Spin–orbit coupling is added to the collinear state by second variation. In r²SCAN the spin moments within atomic spheres are Cr 3.00, Se1 −0.07, Se2 −0.11, Se3 −0.08 μB. Without spin–orbit coupling, and on a rough k-mesh, the gap is about 0.5 eV.", "The easiest direction comes out as [1 0 0.70]. Spins along [4 0 −3] cost 0.238 meV per magnetic atom more, and along b, the hardest, 0.450. The barrier between the first two is K = 0.306 MJ/m³, to within about 0.010 from the k-points and their smearing. In our tests on insulators semilocal functionals have missed by as much as this K, so which direction is easiest is in some doubt.", "In meV per magnetic atom, the energy along [4 0 −3] less that along [1 0 0.70] is made of +0.229 from spin–orbit coupling in second variation and +0.009 from the dipolar fields between the atoms (without a sample's shape). Half the change in each element's spin–orbit energy is Bi +0.251, Cr +0.057, Se −0.038. That splits what two elements cause together equally between them, and would add up to the first part if second order were exact.", "Orbital moments are means over a site's atoms, projected on orthogonalised (Löwdin) atomic orbitals, in second variation, and positive where parallel to the atom's spin.", "The dipolar part is summed over the spin density of the run without spin–orbit coupling. It leaves out each atom's field on itself, taking an atom to be all the points that lie nearest to it. With touching spheres as the atoms, it would be +0.008 meV per magnetic atom, in place of +0.009.", "In its projected form, r²SCAN sees the spin density only along the direction that is being tested, so a tilt of the spins away from that direction has no exchange field.", "The finest k-mesh has 576 points, with a smearing of 0.05 eV. The directions are compared by their free energies at that smearing. The PAW data and the cutoff, of 528 eV, are the defaults of the DFT code.", "The remaining notes are on the crystal's structure and ground state.", "The crystal lies 60 meV per atom above another structure of this formula, one built by analogy with a form of CrSbSe₃, in space group Pnma."]}, "run_times": {"this_property": ["r²SCAN single point (10 atoms, 72 k-points, spin-polarised): 48 s on 4 vCPUs (Intel Xeon).", "NumPy and SciPy, dipolar sum over the spin density: 11 s on 4 vCPUs (Intel Xeon).", "r²SCAN single point with force-theorem magnetic anisotropy, continued from the converged state (10 atoms, 72 k-points, 576-point k-mesh for the non-self-consistent bands, spin-polarised): 3.9 min on 4 vCPUs (Intel Xeon).", "Together these used 19 vCPU-minutes."]}}